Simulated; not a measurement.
{"formula": "FrPdH", "space_group": "Cmcm", "property": "refractive index and optical absorption", "method": {"name": "r²SCAN+rVV10 by independent particles, moved to HSE06's gap, without excitons, local fields, phonons or spin–orbit coupling", "program": "dft", "known_error": "In our tests on 54 crystals with direct gaps over 1.2 eV, it missed the refractive index measured below the gap by 3% on average, while Abbe numbers were about a quarter too high, and absorption near the edge was often only half the measured."}, "notes": ["The onsets share the error of HSE06's gap. In our tests on nine compounds of Pd, Pt or Ir without moments, none an oxide, fluoride or chloride, HSE06 missed the measured gap by 0.3 eV on average, either way.", "Coordinates of k are in the reciprocal axes of the conventional cell.", "The remaining notes are on the crystal's structure and ground state.", "Nearly all the compounds of Fr from which the hull is built are copies of like elements' compounds, so a missing competing phase is likelier than usual.", "The gap in r²SCAN+rVV10 is typically 20 to 30% too narrow, by our tests."], "caution": "Some of these results are doubtful; see the notes after them.", "structure": {"cell": {"a": 6.177, "b": 9.396, "c": 5.481}, "sites": [["Fr", "4c", 0, 0.3296, 0.25], ["Pd", "4a", 0, 0, 0], ["H", "4c", 0, 0.8872, 0.25]], "relaxed_in": "r²SCAN+rVV10", "starting_structure": "a guess, made by putting other elements into another crystal's structure, with its cell estimated from like compounds, by learned potentials and a fit to DFT's volumes"}, "values": {"refractive_index_at_long_wavelengths": 2.37, "electronic_permittivity": 5.61, "refractive_index_at_589_nm": 2.81, "refractive_index_at_589_nm_by_polarisation": {"along a": 2.59, "along b": 2.59, "along c": 3.21}, "birefringence_at_long_wavelengths": 0.182, "birefringence_at_589_nm": 0.617, "abbe_number": null, "onset_of_direct_absorption_at_1_per_μm_eV": 1.98, "onset_above_band_gap_eV": 0.11, "onset_of_direct_absorption_at_10_per_μm_eV": 2.53, "direct_absorption_at_589_nm_per_μm": 2.8, "efficiency_of_an_ideal_solar_cell_0.5_μm_thick_by_direct_absorption_percent": 21.3}, "ground_state": {"method": "r²SCAN+rVV10", "program": "dft", "energy_above_hull_meV_per_atom": 0, "magnetic_order": "none"}, "notes_on_the_results": {"notes": ["Every transition is moved up by 0.79 eV, which makes the least direct gap 1.96 eV, as in HSE06. The band gap in HSE06 is 1.87 eV, and without phonons nothing is absorbed between the two.", "The transition across r²SCAN+rVV10's least direct gap, at the zone-boundary point k = (0.5, 0.5, 0), is weak: its Kane energy 2|p|²/m is 0.39 eV, as a mean over polarisations (0.00 along a, 0.00 along b and 1.2 along c). The first transition at that point whose mean Kane energy is 1 eV or more lies 0.67 eV higher.", "Some polarisation reaches 1 per μm at 1.96 eV, and at 2.51 eV all of them do, a spread of 0.54 eV. By axis, it is first reached at 2.50 eV along a, 2.51 eV along b and 1.96 eV along c.", "Up to 9 eV, the mean ε₂, smoothed by 0.1 eV, has a peak of 6.7 at 3.5 eV.", "Light of 589 nm lies above the direct gap, so the index there is the real part of a complex one, which we haven't tested and which can change fast with the wavelength. The mean index rises by 0.2047 from 656 to 486 nm, for an Abbe number of 8.8, which doesn't count, since the crystal absorbs at or near those wavelengths.", "Sunlight (AM1.5G) offers 17.6 mA/cm² above the band gap of 1.87 eV, of which a film 500 nm thick on a mirror, with no reflection at its front, absorbs 14.8 by direct transitions. With only the radiative loss of a perfect absorber with that gap, a film's efficiency would be 21.3%.", "Spin–orbit coupling, which is left out, narrows the least direct gap by 0.09 eV, and may move the onsets by as much."]}, "run_times": {"this_property": ["HSE06 single point with band energies (6 atoms, 90 k-points, bands at 2 k-points): 17 s on 16 vCPUs (Intel Xeon).", "r²SCAN+rVV10 single point with independent-particle optics, 2 runs (6 atoms, 5×5×5 k-mesh): 35 s (1 k-point for the optics, 20 empty bands) and 5.1 min (40 empty bands, k·p interpolation between the k-points) on 4 vCPUs (Intel Xeon).", "Together these used 27 vCPU-minutes."]}}